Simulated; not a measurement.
{"formula": "CsHg2InBr8", "space_group": "P-1", "property": "orbital make-up of the electronic states", "method": {"name": "r²SCAN+rVV10, with Löwdin's projections of the states", "program": "our DFT code", "known_error": "In our tests on 61 crystals, our DFT code and VASP agreed within 0.05 eV on a centre and 1 point on a share nine times in ten, but another choice of orbitals often changes a share by 10 to 60% of itself, and typically moves a centre by 0.1 eV, or by 0.3 for an early metal's d and 0.7 for a metal's p."}, "notes": ["Our DFT code projects the states on free atoms' orbitals, made orthogonal by Löwdin's method, and our own script averages over energy, so counts and shares are approximate.", "A shell's centre is the mean energy of the middle 80% of its filled states, over all its element's atoms, and its marks are the means around their 10% and 90% points. Its count includes its share of the bonds, so a formally empty shell has one too.", "Energies are from the valence-band top, and states are counted down to −17 eV. A shell may have gaps between its marks, so its centre is a mean and needn't be a level. Weight in a distant band can pull a mark far out, and the centre too.", "The shares of the highest filled and the lowest empty state are means over any states that are degenerate with them. Those within 0.3 eV can differ, since a flatter band nearby can outweigh that state.", "The empty d shell of Cs isn't projected on, so the other atoms' shares take in part of that weight.", "These states are calculated without spin–orbit coupling, which would split Br 4p, Cs 5p, Hg 5d and In 5p.", "The remaining notes are on the crystal's structure and ground state.", "The gap of a halide in r²SCAN+rVV10 is typically 25 to 35% too narrow, by our tests."], "caution": "Some of these results are doubtful; see the notes after them.", "structure": {"cell": {"a": 6.94, "b": 6.788, "c": 8.783, "alpha": 73.66, "beta": 83.73, "gamma": 81.09}, "sites": [["Cs", "1a", 0, 0, 0], ["Hg", "2i", 0.5357, 0.4802, 0.2232], ["In", "1g", 0, 0.5, 0.5], ["Br", "2i", 0.0734, 0.5601, 0.7868], ["Br", "2i", 0.2217, 0.1539, 0.5602], ["Br", "2i", 0.3086, 0.719, 0.3621], ["Br", "2i", 0.4753, 0.2033, 0.0911]], "relaxed_in": "r²SCAN+rVV10", "starting_structure": "a calculated one from the Alexandria database"}, "values": {"filled_shells": {"Cs 5p": {"electrons_per_atom": 6.0, "centre_eV": -6.79, "lower_mark_eV": -6.8, "upper_mark_eV": -6.7}, "Hg 5d": {"electrons_per_atom": 10.0, "centre_eV": -5.83, "lower_mark_eV": -6.2, "upper_mark_eV": -4.4}, "In 5s": {"electrons_per_atom": 0.9, "centre_eV": -5.78, "lower_mark_eV": -13.9, "upper_mark_eV": -4.0}, "In 5p": {"electrons_per_atom": 1.5, "centre_eV": null, "lower_mark_eV": null, "upper_mark_eV": -1.8}, "Br 4p": {"electrons_per_atom": 5.5, "centre_eV": -1.52, "lower_mark_eV": -4.0, "upper_mark_eV": -0.4}}, "shares_within_0.3_eV_of_the_valence_band_top_percent": {"Br 4p": 98, "Hg 5d": 1, "the rest": 1}, "shares_within_0.3_eV_of_the_conduction_band_bottom_percent": {"Br 4p": 36, "In 5s": 9, "Hg 5d": 1, "the rest": 55}, "shares_of_the_highest_filled_state_percent": {"Br 4p": 98, "Hg 5d": 1, "the rest": 1}, "shares_of_the_lowest_empty_state_percent": {"Br 4p": 32, "In 5s": 11, "Hg 5d": 1, "the rest": 56}}, "ground_state": {"method": "r²SCAN+rVV10", "program": "our DFT code", "energy_above_hull_meV_per_atom": 34, "magnetic_order": "none"}, "notes_on_the_results": {"notes": ["Part of In 5p lies far down, among the s bands, which pull its lower mark down to −14.3 eV, and can pull its centre too, which comes out at −6.48 eV, so neither is given as a value.", "The highest energy at which Cs 5p holds most of the states is −6.71 eV, and the next band begins 0.45 eV above that.", "The rest of the states lies in shells that aren't named, such as most elements' outer s, or in no orbital, as between the atoms. At the conduction-band bottom it is so large that the named shells are a poor description. Most metals' empty p shells aren't projected on, so their neighbours' counts and shares take in part of that weight.", "The remaining notes are on the crystal's structure and ground state.", "The crystal's relaxation moved far from the starting structure."]}, "run_times": {"this_property": ["Our DFT code, r²SCAN+rVV10 single point with density of states (12 atoms, 48 k-points, 504-point k-mesh for the density of states): 65 s on 16 vCPUs (Intel Xeon)."]}}